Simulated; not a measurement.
{"formula": "C12H10Cl2CuN2O5", "space_group": "P-1", "property": "refractive index and optical absorption", "method": {"name": "r²SCAN+rVV10 by independent particles, moved to HSE06's gap, without excitons, local fields, phonons or spin–orbit coupling", "program": "dft", "known_error": "We have no test on magnets, and in our tests on 54 other crystals with direct gaps over 1.2 eV, it missed the refractive index measured below the gap by 3% on average."}, "notes": ["In a magnet one shift for all transitions is crude, and those within an ion's own shell, which colour many such crystals, are missing. Local fields, which are strong in a molecule or a molecular ion, would lower the index most along its bonds, and can halve the birefringence, though they hardly changed a carbonate's.", "The onsets share the error of HSE06's gap. In our tests on nine magnetic oxides of copper, HSE06's gap was always wider than the measured one, by 1.4 eV on average.", "The remaining notes are on the crystal's structure and ground state.", "r²SCAN binds monovalent Cu in halides too weakly against divalent Cu and the metal, by 0.3 to 0.5 eV for each Cu atom in our tests against measurement. So it makes the real CuCl, CuBr and CuI unstable, and halides with less Cu too stable.", "Without a U, the gap in r²SCAN+rVV10 of a compound with moments on an open d shell can be several times too narrow.", "r²SCAN+rVV10 can choose the wrong magnetic order, or give one to a crystal that really has none."], "caution": "The crystal's structure or ground state is in some doubt; see the notes after the results.", "structure": {"cell": {"a": 7.117, "b": 9.162, "c": 11.5, "alpha": 109.61, "beta": 97, "gamma": 107.5}, "sites": [["N", "2i", 0.0823, 0.3449, 0.3839], ["N", "2i", 0.1602, 0.6094, 0.3336], ["H", "2i", 0.1297, 0.0362, 0.6175], ["H", "2i", 0.1544, 0.2396, 0.5061], ["H", "2i", 0.1475, 0.8922, 0.2124], ["H", "2i", 0.1875, 0.1861, 0.0523], ["H", "2i", 0.2351, 0.6235, 0.9244], ["H", "2i", 0.2954, 0.8364, 0.8843], ["H", "2i", 0.3359, 0.8568, 0.3921], ["H", "2i", 0.3456, 0.0548, 0.1192], ["H", "2i", 0.3816, 0.2305, 0.2209], ["H", "2i", 0.4756, 0.6591, 0.1385], ["Cu", "2i", 0.3075, 0.5701, 0.4739], ["C", "2i", 0.0033, 0.4759, 0.2481], ["C", "2i", 0.0395, 0.6737, 0.724], ["C", "2i", 0.0512, 0.2164, 0.4191], ["C", "2i", 0.0566, 0.3653, 0.8704], ["C", "2i", 0.1043, 0.9359, 0.6504], ["C", "2i", 0.109, 0.5157, 0.8558], ["C", "2i", 0.1041, 0.7724, 0.2195], ["C", "2i", 0.172, 0.3504, 0.9807], ["C", "2i", 0.1974, 0.8229, 0.7987], ["C", "2i", 0.2092, 0.7541, 0.3199], ["C", "2i", 0.2315, 0.955, 0.7605], ["C", "2i", 0.4102, 0.1109, 0.8358], ["O", "2i", 0.1024, 0.2009, 0.98], ["O", "2i", 0.2833, 0.1377, 0.1464], ["O", "2i", 0.3155, 0.4663, 0.0627], ["O", "2i", 0.4061, 0.2372, 0.8071], ["O", "2i", 0.4534, 0.8821, 0.084], ["Cl", "2i", 0.4192, 0.5156, 0.6443], ["Cl", "2i", 0.4836, 0.1625, 0.4251]], "relaxed_in": "r²SCAN+rVV10", "starting_structure": "a measured one from the Crystallography Open Database"}, "values": {"refractive_index_at_long_wavelengths": 1.84, "electronic_permittivity": 3.37, "refractive_index_at_589_nm": 1.9, "refractive_index_at_589_nm_by_polarisation": {"at 36° from a": 1.57, "at 52° from c": 2.0, "at 18° from b": 2.08}, "birefringence_at_long_wavelengths": 0.441, "birefringence_at_589_nm": 0.507, "abbe_number": 18, "onset_of_direct_absorption_at_1_per_μm_eV": 3.49, "onset_above_band_gap_eV": 0.45, "onset_of_direct_absorption_at_10_per_μm_eV": 4.06, "direct_absorption_at_589_nm_per_μm": 0, "efficiency_of_an_ideal_solar_cell_0.5_μm_thick_by_direct_absorption_percent": 1.5}, "ground_state": {"method": "r²SCAN+rVV10", "program": "dft", "energy_above_hull_meV_per_atom": 180, "magnetic_order": "ferromagnetic", "kind_of_order_is_decided_in_this_method": false}, "notes_on_the_results": {"notes": ["Every transition is moved up by 1.34 eV, which makes the least direct gap 3.04 eV, as in HSE06. That is also its band gap.", "The transition across r²SCAN+rVV10's least direct gap, at Γ, is forbidden or nearly so: its Kane energy 2|p|²/m is under 0.01 eV. The first transition at that point whose mean Kane energy is 1 eV or more lies 1.78 eV higher.", "Direct absorption that is under 1 per μm, but can still matter in a thick piece, begins at the least direct gap of 3.04 eV.", "Some polarisation reaches 1 per μm at 3.44 eV, and at 3.76 eV all of them do, a spread of 0.32 eV. The first polarisation lies at 32° from a and the last at 27° from c, 29° apart.", "Up to 10 eV, the mean ε₂, smoothed by 0.1 eV, has peaks of 3.3 at 4.5 eV, 2.7 at 5.4 eV and 2.6 at 7.0 eV.", "Sunlight (AM1.5G) offers 1.6 mA/cm² above the band gap of 3.04 eV, of which a film 500 nm thick on a mirror, with no reflection at its front, absorbs 0.6. With only the radiative loss of a perfect absorber with that gap, a film's efficiency would be 1.5%.", "The remaining notes are on the crystal's structure and ground state.", "Its volume ends 5% smaller than in the measured structure from which it began. The calculation leaves out thermal and zero-point expansion.", "The magnetic order is undecided, since the lowest states are too close to rank with confidence.", "The gap depends on the order: in r²SCAN+rVV10 and on the same k-points, another state, with opposed spins and no net moment, has a gap that is 0.07 eV wider."]}, "run_times": {"this_property": ["HSE06 single point with band energies (64 atoms, 18 k-points, bands at 8 k-points, spin-polarised): 2.2 min on 32 vCPUs (Intel Xeon).", "r²SCAN+rVV10 single point with independent-particle optics (64 atoms, 72 k-points, 289 bands, k·p interpolation between the k-points, spin-polarised): 3.3 min on 16 vCPUs (Intel Xeon).", "r²SCAN+rVV10 single point with independent-particle optics (64 atoms, 72 k-points, 1 k-point for the optics, 83 empty bands, spin-polarised): 85 s on 16 vCPUs (AMD EPYC).", "Together these used 2.5 vCPU-hours."]}}